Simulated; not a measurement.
{"formula": "C2H12F6N2Si", "space_group": "Pnnm", "property": "electric field gradients and quadrupole couplings", "method": {"name": "r²SCAN+rVV10", "program": "dft", "known_error": "In our tests on 74 crystals, 83 quadrupole couplings of various elements lay typically 10% from the measured ones, and within 25% four times in five, though small ones can be far off."}, "notes": ["The gradients are for atoms at rest. Vzz is the tensor's principal value of largest size. A coupling is the size of eQVzz/h, for the isotope's tabulated quadrupole moment Q (Stone, IAEA, INDC(NDS)-0833, 2021). A site's number counts its element's sites in the structure's order.", "Our tests had no ²H, and no ¹⁴N in a molecule. Where water or a CH₃, NH₃ or NH₄ group turns, a measured coupling is an average, and can be far smaller.", "The remaining notes are on the crystal's structure and ground state.", "In a crystal of molecules, the gap in r²SCAN+rVV10 was typically 35 to 45% narrower than by G₀W₀ in our tests."], "values": {"sites": {"N": {"Vzz_1e21_V_per_m2": 2.03, "asymmetry": 0.09, "Vzz_axis": "towards a neighbouring C", "isotope": "14N", "quadrupole_coupling_size_MHz": 1.0, "highest_NQR_line_MHz": 0.774}, "H1": {"Vzz_1e21_V_per_m2": 2.92, "asymmetry": 0.03, "isotope": "2H", "quadrupole_coupling_size_MHz": 0.202, "highest_NQR_line_MHz": 0.153}, "H2": {"Vzz_1e21_V_per_m2": 2.75, "asymmetry": 0.07, "isotope": "2H", "quadrupole_coupling_size_MHz": 0.19, "highest_NQR_line_MHz": 0.146}, "H3": {"Vzz_1e21_V_per_m2": 2.82, "asymmetry": 0.07, "isotope": "2H", "quadrupole_coupling_size_MHz": 0.195, "highest_NQR_line_MHz": 0.15}, "H4": {"Vzz_1e21_V_per_m2": 2.81, "asymmetry": 0.04, "isotope": "2H", "quadrupole_coupling_size_MHz": 0.194, "highest_NQR_line_MHz": 0.148}, "Si": {"Vzz_1e21_V_per_m2": 0.142, "asymmetry": 0.18}, "C": {"Vzz_1e21_V_per_m2": 4.17, "asymmetry": 0.06}, "F1": {"Vzz_1e21_V_per_m2": 10.8, "asymmetry": 0.11}, "F2": {"Vzz_1e21_V_per_m2": 10.9, "asymmetry": 0.24}}}, "structure": {"cell": {"a": 7.005, "b": 9.361, "c": 6.04}, "sites": [["N", "4g", 0.3409, 0.2971, 0], ["H", "4g", 0.2159, 0.2398, 0], ["H", "4g", 0.3618, 0.7321, 0], ["H", "8h", 0.0054, 0.3645, 0.3532], ["H", "8h", 0.1595, 0.8635, 0.3642], ["Si", "2a", 0, 0, 0], ["C", "4g", 0.4896, 0.7978, 0], ["F", "4g", 0.0354, 0.8206, 0], ["F", "8h", 0.1689, 0.0203, 0.1985]], "relaxed_in": "r²SCAN+rVV10", "starting_structure": "a calculated one from the Materials Project"}, "ground_state": {"method": "r²SCAN+rVV10", "program": "dft", "energy_above_hull_meV_per_atom": 49, "magnetic_order": "none"}, "notes_on_the_results": {"notes": ["Among the atoms of N, Vzz lies along 2 different directions.", "By Löwdin's projections, N's p orbital along the axis of Vzz holds 1.28 electrons, and the two across it 1.41 each on average. These counts move charge from anions to cations, so they compare only between sites with like neighbours, and to about 0.03 electron. In our tests an imbalance of under 0.2 electron followed the gradient poorly."]}, "run_times": {"this_property": ["r²SCAN+rVV10 single point with electric field gradients (46 atoms, 96 k-points): 10 s on 16 vCPUs (AMD EPYC).", "r²SCAN+rVV10 single point (46 atoms, 96 k-points): 15 s on 16 vCPUs (AMD EPYC).", "Together these used 6.7 vCPU-minutes."]}}